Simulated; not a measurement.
{"formula": "Ti2Ir6B", "space_group": "P4/mmm", "property": "electric field gradients and quadrupole couplings", "method": {"name": "r²SCAN", "program": "dft", "known_error": "These runs use's own PAW data, which differ from the ground state's."}, "notes": ["The gradients are for atoms at rest. Vzz is the tensor's principal value of largest size. A coupling is the size of eQVzz/h, for the isotope's tabulated quadrupole moment Q (Stone, IAEA, INDC(NDS)-0833, 2021). A site's number counts its element's sites in the structure's order.", "Spin–orbit coupling is left out, which can move the gradients at and beside Ir. In our tests it moved some heavy elements' by next to nothing, and Bi's in Bi₂Se₃ by over half."], "caution": "Some of these results are doubtful; see the notes after them.", "structure": {"cell": {"a": 3.996, "c": 7.785}, "sites": [["Ti", "2g", 0, 0, 0.2659], ["Ir", "2e", 0, 0.5, 0.5], ["Ir", "2f", 0, 0.5, 0], ["Ir", "2h", 0.5, 0.5, 0.2624], ["B", "1c", 0.5, 0.5, 0]], "relaxed_in": "r²SCAN", "starting_structure": "a guess, made by putting other elements into another crystal's structure, and relaxing or resizing it with learned potentials"}, "values": {"sites": {"Ti": {"Vzz_1e21_V_per_m2": -0.14, "asymmetry": 0.0, "isotope": "49Ti", "quadrupole_coupling_size_MHz": 0.809, "highest_NQR_line_MHz": 0.173}, "Ir1": {"Vzz_1e21_V_per_m2": 7.99, "asymmetry": 0.17, "Vzz_axis": "at right angles to c", "isotope": "191Ir", "quadrupole_coupling_size_MHz": 158, "highest_NQR_line_MHz": 79.2}, "Ir2": {"Vzz_1e21_V_per_m2": -17.1, "asymmetry": 0.05, "Vzz_axis": "at right angles to c (towards a neighbouring B)", "isotope": "191Ir", "quadrupole_coupling_size_MHz": 337, "highest_NQR_line_MHz": 168}, "Ir3": {"Vzz_1e21_V_per_m2": -1.4, "asymmetry": 0.0, "Vzz_axis": "along c (towards a neighbouring B)", "isotope": "191Ir", "quadrupole_coupling_size_MHz": 27.5, "highest_NQR_line_MHz": 13.8}, "B": {"Vzz_1e21_V_per_m2": 0.0}}}, "ground_state": {"method": "r²SCAN", "program": "dft", "energy_above_hull_meV_per_atom": 103, "magnetic_order": "none"}, "notes_on_the_results": {"notes": ["By Löwdin's projections in the DFT code, Ir1's d orbitals hold 7.91 electrons, and dxy + dx²−y² − (dxz + dyz)/2 − dz² is 0.00, with z along the axis of Vzz; Ir2's d orbitals hold 7.95 electrons, and dxy + dx²−y² − (dxz + dyz)/2 − dz² is +0.34, with z along the axis of Vzz; Ir3's d orbitals hold 7.93 electrons, and dxy + dx²−y² − (dxz + dyz)/2 − dz² is +0.21, with z along the axis of Vzz. These counts move charge from anions to cations, so they compare only between sites with like neighbours, and to about 0.03 electron. A positive imbalance makes Vzz more positive, but uneven p orbitals, which aren't counted, often outweigh it.", "At B, Vzz is under 0.005 in size, and is counted as zero.", "The gradient at Ir1, Ir2 and Ir3 is less sure than the known error says.", "At Ti, a coarser mesh of k-points may change the gradient by up to a quarter, or by 0.04 × 10²¹ V/m² where it is small.", "The remaining notes are on the crystal's structure and ground state.", "Another structure of this formula, one built by analogy with a form of Ti₂Rh₆B, in space group Fm-3m, lies 98 meV per atom below the crystal."]}, "run_times": {"this_property": ["r²SCAN single point with electric field gradients (9 atoms, 3,150 k-points): 2.0 min on 4 vCPUs (Intel Xeon).", "r²SCAN single point with electric field gradients on a coarser k-mesh as a check (9 atoms, 1,452 k-points): 69 s on 4 vCPUs (Intel Xeon).", "r²SCAN single point (9 atoms, 810 k-points): 30 s on 4 vCPUs (Intel Xeon).", "Together these used 14 vCPU-minutes."]}}